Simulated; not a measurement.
{"formula": "MgInMoO4", "space_group": "Imma", "property": "electric field gradients and quadrupole couplings", "method": {"name": "r²SCAN+U (U = 2.7 eV on Mo)", "program": "dft", "known_error": "In our tests on 74 crystals, none a known magnet or with a U, 83 quadrupole couplings lay typically 10% from the measured ones, but small ones can be far off, and in four salts with nearly degenerate d orbitals Fe's Mössbauer splittings were mostly 1.6 to 3 times too large."}, "notes": ["The gradients are for atoms at rest. Vzz is the tensor's principal value of largest size. A coupling is the size of eQVzz/h, for the isotope's tabulated quadrupole moment Q (Stone, IAEA, INDC(NDS)-0833, 2021). A site's number counts its element's sites in the structure's order.", "Spin–orbit coupling is left out, which can move the gradients at and beside In. In our tests it moved some heavy elements' by next to nothing, and Bi's in Bi₂Se₃ by over half.", "The gradients are those of the magnetic state, whose order, uneven filling of the orbitals or slight distortion can give a site a gradient or an asymmetry that the structure's symmetry forbids. Where it makes a site's atoms differ, the largest is given. An NQR line leaves out the hyperfine field of that order, which would split it.", "The remaining notes are on the crystal's structure and ground state.", "The gap in r²SCAN+U may be too narrow, but a U on Mo or W can also open a gap in a crystal that is really a metal.", "r²SCAN+U can choose the wrong magnetic order, or give one to a crystal that really has none."], "caution": "The crystal's structure or ground state is in some doubt; see the notes after the results.", "values": {"sites": {"Mg": {"Vzz_1e21_V_per_m2": -0.35, "asymmetry": 0.22, "isotope": "25Mg", "quadrupole_coupling_size_MHz": 1.67, "highest_NQR_line_MHz": 0.495}, "In": {"Vzz_1e21_V_per_m2": -2.69, "asymmetry": 0.34, "Vzz_axis": "at 45° to its shortest bond (to O)", "isotope": "115In", "quadrupole_coupling_size_MHz": 50.2, "highest_NQR_line_MHz": 8.29}, "Mo": {"Vzz_1e21_V_per_m2": 1.4, "asymmetry": 0.4, "isotope": "95Mo", "quadrupole_coupling_size_MHz": 0.744, "highest_NQR_line_MHz": 0.217}, "O1": {"Vzz_1e21_V_per_m2": -0.51, "asymmetry": 0.14, "isotope": "17O", "quadrupole_coupling_size_MHz": 0.317, "highest_NQR_line_MHz": 0.095}, "O2": {"Vzz_1e21_V_per_m2": 0.66, "asymmetry": 0.02, "isotope": "17O", "quadrupole_coupling_size_MHz": 0.407, "highest_NQR_line_MHz": 0.122}}}, "structure": {"cell": {"a": 6.344, "b": 6.128, "c": 8.976}, "sites": [["Mg", "4e", 0, 0.25, 0.6245], ["In", "4c", 0.25, 0.25, 0.25], ["Mo", "4a", 0, 0, 0], ["O", "8h", 0, 0.0089, 0.2393], ["O", "8i", 0.2397, 0.25, 0.0063]], "relaxed_in": "r²SCAN+U (U = 2.7 eV on Mo)", "starting_structure": "a calculated one from the Alexandria database"}, "ground_state": {"method": "r²SCAN+U", "program": "dft", "energy_above_hull_meV_per_atom": 28, "magnetic_order": "antiferromagnetic"}, "notes_on_the_results": {"notes": ["By Löwdin's projections, In's p orbital along the axis of Vzz holds 0.42 electrons, and the two across it 0.42 each on average. These counts move charge from anions to cations, so they compare only between sites with like neighbours, and to about 0.03 electron. In our tests an imbalance of under 0.2 electron followed the gradient poorly.", "The remaining notes are on the crystal's structure and ground state.", "A U works against bonds between atoms of Mo or W, and favours moments in their place. In this crystal, atoms of Mo or W have moments, and their polyhedra share edges or faces. Not all such neighbours really bond. But if these do, their moments, their couplings and the gap may be false, and a form with shorter bonds may be more stable. An oxide may also seem much more stable than it is: of 36 with such moments, the U lowered the energy above the hull in 28, and by over 100 meV per atom in 11."]}, "run_times": {"this_property": ["r²SCAN+U single point with electric field gradients (28 atoms, 108 k-points, spin-polarised): 33 s on 16 vCPUs (AMD EPYC).", "r²SCAN+U single point (28 atoms, 108 k-points, spin-polarised): 41 s on 16 vCPUs (AMD EPYC).", "Together these used 20 vCPU-minutes."]}}